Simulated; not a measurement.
{"formula": "CaIn2Se4", "space_group": "Cccm", "property": "electronic permittivity and Born charges", "method": {"name": "HSE06 perturbation theory, with the ions held, on the structure from r²SCAN+rVV10", "program": "dft", "known_error": "In our tests of HSE06 on 19 crystals without moments, the electronic permittivity was typically 2% from the measured one, and at worst 35% too low."}, "notes": ["The indices and the reflectance, at normal incidence, hold well below the gap and above the vibrations, and the polarisability is by Clausius and Mossotti's relation. A single permittivity is a mean over directions, and the single index and the reflectance follow from the mean electronic permittivity. The principal indices are listed lowest first, and the birefringence is their spread.", "Tensors have x along a and y in the plane of a and b, and a Born tensor is that of the atom at its site's listed position, with a row for each direction of the field. An element's sites are numbered in the structure's order.", "The structure's stability wasn't tested in HSE06.", "The remaining notes are on the crystal's structure and ground state.", "The gap in r²SCAN+rVV10 is typically 20 to 30% too narrow, by our tests."], "caution": "Some of these results are doubtful; see the notes after them.", "structure": {"cell": {"a": 6.756, "b": 10.603, "c": 10.683}, "sites": [["Ca", "4a", 0, 0, 0.25], ["In", "8l", 0.0039, 0.2774, 0], ["Se", "8k", 0.25, 0.25, 0.1859], ["Se", "8l", 0.2147, 0.9333, 0]], "relaxed_in": "r²SCAN+rVV10", "starting_structure": "a calculated one, made by putting other elements into a structure from the Materials Project or the Crystallography Open Database and relaxing it with the learned potential PET-OMat"}, "values": {"electronic_permittivity": 6.56, "refractive_index": 2.56, "principal_refractive_indices": [2.411, 2.45, 2.805], "birefringence": 0.394, "reflectance_below_the_gap": 0.192, "electronic_polarisability_Å3_per_formula_unit": 29.7, "electronic_permittivity_tensor": [[7.87, 0, 0], [0, 6.0, 0], [0, 0, 5.81]], "born_charges_e": [{"site": "Ca", "mean": 2.71, "tensor": [[2.15, 0, 0], [0, 2.92, 0], [0, 0, 3.05]]}, {"site": "In", "mean": 2.97, "tensor": [[3.77, -0.17, 0], [0.14, 2.66, 0], [0, 0, 2.47]]}, {"site": "Se1", "mean": -2.14, "tensor": [[-2.43, -0.25, 0], [-0.35, -1.77, 0], [0, 0, -2.21]]}, {"site": "Se2", "mean": -2.19, "tensor": [[-2.41, 0.02, 0], [0.11, -2.35, 0], [0, 0, -1.79]]}]}, "ground_state": {"method": "r²SCAN+rVV10", "program": "dft", "energy_above_hull_meV_per_atom": 24, "magnetic_order": "none"}, "notes_on_the_results": {"notes": ["Those differ slightly, which adds to the error of any difference between the runs, and can by itself fail a check.", "The field's first k-mesh was too coarse, so HSE06's response is from a finer one."]}, "run_times": {"this_property": ["HSE06 single point (14 atoms, 16 k-points): 23 s on 16 vCPUs (AMD EPYC).", "HSE06 DFPT permittivity and Born charges with their ground state (14 atoms, 16 k-points): 15 min on 32 vCPUs (AMD EPYC).", "r²SCAN DFPT permittivity and Born charges with their ground state (14 atoms, 16 k-points): 93 s on 16 vCPUs (AMD EPYC).", "r²SCAN DFPT permittivity and Born charges with their ground state (14 atoms, 48 k-points, further k-points of its own for the field's response): 34 s on 16 vCPUs (AMD EPYC).", "HSE06 DFPT permittivity and Born charges with their ground state (14 atoms, 63 k-points, further k-points of its own for the field's response): 3.5 min on 32 vCPUs (AMD EPYC).", "Together these used 11 vCPU-hours."]}}